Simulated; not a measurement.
{"formula": "Sr6BiFe(BO3)6", "space_group": "R-3", "property": "magnetic ground state among collinear orders", "method": {"name": "r²SCAN+U (U = 2.5 eV on Fe)", "program": "dft", "known_error": "On oxides and halides with a U in our tests, it told rightly whether a magnet has a net moment or is an antiferromagnet in 158 of 184, missed measured ordered moments by 0.3 μB on average, and gave an order to 10 of 11 that really have none."}, "notes": ["The moments are spins alone, and a site's is that within a sphere whose radius is about 0.4 of its atom's shortest bond.", "A label such as O3 counts that element's sites, in the structure's order.", "The values with spin–orbit coupling rest on a further run, with no atom moved and the spins started along c. All the others leave it out.", "In our tests on oxides, the gap in r²SCAN with a U missed measured ones by 0.5 eV on average, and was about as often too wide as too narrow."], "caution": "Some of these results are doubtful; see the notes after them.", "values": {"magnetic_order": "ferromagnetic", "kind_of_order_is_decided_in_this_method": false, "net_moment_μB_per_formula_unit": 5.0, "magnetisation_T": 0.15, "site_moments_μB": {"Fe": 4.05, "O3": 0.07}, "with_spin_orbit": {"sizes_of_spin_moments_μB": {"Fe": 4.05}, "net_spin_moment_μB_per_formula_unit": 5.0}, "without_it_on_the_same_k_points": {"sizes_of_spin_moments_μB": {"Fe": 4.05}, "net_spin_moment_μB_per_formula_unit": 5.0}, "list_of_orders": [{"order": "spins opposed in all of the Fe–Fe pairs at 7.73 Å", "energy_meV_per_magnetic_atom": -0.2}, {"order": "spins opposed in 2/3 of the Fe–Fe pairs at 7.73 Å", "energy_meV_per_magnetic_atom": -0.1}, {"order": "spins opposed in 1/3 of the Fe–Fe pairs at 7.73 Å", "energy_meV_per_magnetic_atom": 0.0}, {"order": "parallel spins", "energy_meV_per_magnetic_atom": 0}]}, "structure": {"cell": {"a": 12.272, "c": 9.236}, "sites": [["Sr", "18f", 0.0429, 0.4706, 0.3055], ["Bi", "3a", 0, 0, 0], ["Fe", "3b", 0, 0, 0.5], ["B", "18f", 0.0572, 0.1951, 0.2435], ["O", "18f", 0.004, 0.2613, 0.1916], ["O", "18f", 0.035, 0.8678, 0.1559], ["O", "18f", 0.0433, 0.1588, 0.3876]], "relaxed_in": "r²SCAN+U (U = 2.5 eV on Fe)", "starting_structure": "a calculated one from the Materials Cloud three-dimensional crystals database, as copied in the data set Massive Atomic Diversity"}, "ground_state": {"method": "r²SCAN+U", "program": "dft", "energy_above_hull_meV_per_atom": 0}, "notes_on_the_results": {"notes": ["By their coarse meshes of k-points, the list's energies can be several meV off.", "The magnetic order is undecided, since the lowest states are too close to rank with confidence. One of them has opposed spins and no net moment, and the values are for another. The spins lie 7.7 Å or more apart and hardly couple, so they would be paramagnetic at all but the lowest temperatures.", "No state is clearly lower than this one, of those found from five collinear starts. The list's distances and energies, per Fe, are from rougher runs with fewer k-points, on the structure relaxed from parallel spins. With the full k-points, and relaxed only where that promised a gain, the best other state lies 0.1 meV per Fe lower. That is so slight that parallel spins are shown by convention. The list leaves out the state without moments, which lies at +2907."]}}